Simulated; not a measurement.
{"formula": "Ba3SnTe4", "space_group": "P4/mmm", "property": "electronic permittivity and Born charges", "method": {"name": "HSE06 perturbation theory, with the ions held, on the structure from r²SCAN+rVV10", "program": "dft", "known_error": "In our tests of HSE06 on 19 crystals without moments, the electronic permittivity was typically 2% from the measured one, and at worst 35% too low."}, "notes": ["The indices and the reflectance, at normal incidence, hold well below the gap and above the vibrations, and the polarisability is by Clausius and Mossotti's relation. A single permittivity is a mean over directions, and the single index and the reflectance follow from the mean electronic permittivity. The principal indices are listed lowest first, and the birefringence is their spread.", "Tensors have x along a and y in the plane of a and b, and a Born tensor is that of the atom at its site's listed position, with a row for each direction of the field. An element's sites are numbered in the structure's order.", "The values leave out spin–orbit coupling.", "The remaining notes are on the crystal's structure and ground state.", "Without spin–orbit coupling, a narrow gap in r²SCAN+rVV10 of a compound of Sb, Te, Hg or Tl can be too wide as well as too narrow.", "With spin–orbit coupling a gap in r²SCAN+rVV10 is usually too narrow, so it needn't be nearer the real one than the gap without."], "caution": "Some of these results are doubtful; see the notes after them.", "structure": {"cell": {"a": 4.863, "c": 13.746}, "sites": [["Ba", "1a", 0, 0, 0], ["Ba", "2h", 0.5, 0.5, 0.2551], ["Sn", "1b", 0, 0, 0.5], ["Te", "1c", 0.5, 0.5, 0], ["Te", "1d", 0.5, 0.5, 0.5], ["Te", "2g", 0, 0, 0.2601]], "relaxed_in": "r²SCAN+rVV10", "starting_structure": "a calculated one from the Alexandria database"}, "values": {"electronic_permittivity": 8.74, "refractive_index": 2.96, "principal_refractive_indices": [2.632, 3.105, 3.105], "birefringence": 0.473, "reflectance_below_the_gap": 0.244, "electronic_polarisability_Å3_per_formula_unit": 55.9, "electronic_permittivity_tensor": [[9.64, 0, 0], [0, 9.64, 0], [0, 0, 6.93]], "born_charges_e": [{"site": "Ba1", "mean": 2.76, "tensor": [[2.58, 0, 0], [0, 2.58, 0], [0, 0, 3.13]]}, {"site": "Ba2", "mean": 2.29, "tensor": [[2.28, 0, 0], [0, 2.28, 0], [0, 0, 2.29]]}, {"site": "Sn", "mean": 5.23, "tensor": [[5.91, 0, 0], [0, 5.91, 0], [0, 0, 3.88]]}, {"site": "Te1", "mean": -2.64, "tensor": [[-2.51, 0, 0], [0, -2.51, 0], [0, 0, -2.9]]}, {"site": "Te2", "mean": -4.54, "tensor": [[-5.89, 0, 0], [0, -5.89, 0], [0, 0, -1.83]]}, {"site": "Te3", "mean": -2.69, "tensor": [[-2.32, 0, 0], [0, -2.32, 0], [0, 0, -3.43]]}]}, "ground_state": {"method": "r²SCAN+rVV10", "program": "dft", "energy_above_hull_meV_per_atom": 59, "magnetic_order": "none"}, "notes_on_the_results": {"notes": ["Where the gap without exact exchange is narrow or closed, as it is here, HSE06's electronic permittivity can be far off.", "The structure's stability wasn't tested in HSE06. In r²SCAN+rVV10 a vibration at Γ is imaginary, at 88i cm⁻¹."]}, "run_times": {"this_property": ["HSE06 single point (8 atoms, 32 k-points): 13 s on 16 vCPUs (Intel Xeon).", "HSE06 DFPT permittivity and Born charges with their ground state (8 atoms, 32 k-points, 400-point k-mesh for the field's response in a reduced basis, 1,176-point k-mesh for the sum of the electric susceptibility, 9-point k-mesh for the exact exchange in that response): 22 min on 32 vCPUs (AMD EPYC).", "Together these used 12 vCPU-hours."]}}